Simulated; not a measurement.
{"formula": "AuSn2As3", "space_group": "Cc", "property": "electric field gradients and quadrupole couplings", "method": {"name": "r²SCAN+rVV10", "program": "dft", "known_error": "These runs use's own PAW data, which differ from the ground state's."}, "notes": ["The gradients are for atoms at rest. Vzz is the tensor's principal value of largest size. A coupling is the size of eQVzz/h, for the isotope's tabulated quadrupole moment Q (Stone, IAEA, INDC(NDS)-0833, 2021). A site's number counts its element's sites in the structure's order.", "Spin–orbit coupling is left out, which can move the gradients at and beside Au and Sn. In our tests it moved some heavy elements' by next to nothing, and Bi's in Bi₂Se₃ by over half."], "values": {"sites": {"Au": {"Vzz_1e21_V_per_m2": 9.97, "asymmetry": 0.77, "Vzz_axis": "at 82° to its shortest bond (to As)", "isotope": "197Au", "quadrupole_coupling_size_MHz": 132, "highest_NQR_line_MHz": 72.2}, "Sn1": {"Vzz_1e21_V_per_m2": -6.15, "asymmetry": 0.16}, "Sn2": {"Vzz_1e21_V_per_m2": -6.91, "asymmetry": 0.25}, "As1": {"Vzz_1e21_V_per_m2": -8.23, "asymmetry": 0.11, "isotope": "75As", "quadrupole_coupling_size_MHz": 61.9, "highest_NQR_line_MHz": 31.0}, "As2": {"Vzz_1e21_V_per_m2": -9.97, "asymmetry": 0.04, "isotope": "75As", "quadrupole_coupling_size_MHz": 75.0, "highest_NQR_line_MHz": 37.5}, "As3": {"Vzz_1e21_V_per_m2": -13.7, "asymmetry": 0.44, "isotope": "75As", "quadrupole_coupling_size_MHz": 103, "highest_NQR_line_MHz": 53.2}}}, "structure": {"cell": {"a": 7.327, "b": 12.757, "c": 7.386, "beta": 109.32}, "sites": [["Au", "4a", 0, 0.0886, 0], ["Sn", "4a", 0.0102, 0.248, 0.5214], ["Sn", "4a", 0.0296, 0.4201, 0.021], ["As", "4a", 0.3713, 0.0828, 0.1395], ["As", "4a", 0.3955, 0.2514, 0.6383], ["As", "4a", 0.4061, 0.4266, 0.1454]], "relaxed_in": "r²SCAN+rVV10", "starting_structure": "a calculated one from the Alexandria database"}, "ground_state": {"method": "r²SCAN+rVV10", "program": "dft", "energy_above_hull_meV_per_atom": 58, "magnetic_order": "none"}, "notes_on_the_results": {"notes": ["By Löwdin's projections in the DFT code, Au's d orbitals hold 9.67 electrons, and dxy + dx²−y² − (dxz + dyz)/2 − dz² is −0.01, with z along the axis of Vzz. These counts move charge from anions to cations, so they compare only between sites with like neighbours, and to about 0.03 electron. A positive imbalance makes Vzz more positive, but uneven p orbitals, which aren't counted, often outweigh it.", "The gradient at Au is less sure than the known error says. Those of linear gold(I) were 11 to 38% too small, and those of square-planar gold(III) up to 1.9 mm/s off, most of all where the measured one is near zero.", "At Sn1, Sn2, As1, As2 and As3, a coarser mesh of k-points may change the gradient by up to a quarter, or by 0.04 × 10²¹ V/m² where it is small."]}, "run_times": {"this_property": ["r²SCAN+rVV10 single point with electric field gradients (12 atoms, 576 k-points): 50 s on 16 vCPUs (Intel Xeon).", "r²SCAN+rVV10 single point with electric field gradients on a coarser k-mesh as a check (12 atoms, 288 k-points): 2.4 min on 4 vCPUs (Intel Xeon).", "r²SCAN+rVV10 single point (12 atoms, 288 k-points): 42 s on 16 vCPUs (AMD EPYC).", "Together these used 34 vCPU-minutes."]}}